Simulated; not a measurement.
{"molecule": "SiHEt3", "what": "How triethylsilane ionises, takes up an electron and breaks into ions, in the gas", "formula": "C6H16Si", "ligands": {"Et": "ethyl"}, "about": "Each species is calculated as one molecule in vacuum, in its lowest form found. Molecules are chosen to fill series, and some have never been made.", "series": ["The ions of MHEt3, in the gas", "The ions of SiEt3X, in the gas", "The ions of SiHX3, in the gas", "The ions of SiH₄₋ₙEtₙ, in the gas", "The ions of SiHEtₙ, in the gas", "Ions by the loss of H from MHEt3, in the gas", "Ions by the loss of X from SiEt3X, in the gas", "Ions by the loss of H from SiHX3, in the gas", "Ions by the loss of H from SiH₄₋ₙEtₙ, in the gas", "Ions by the loss of H from SiHEtₙ, in the gas", "Ions by the loss of Et from MHEt3, in the gas", "Ions by the loss of Et from SiEt3X, in the gas", "Ions by the loss of X from SiHX3, in the gas", "Ions by the loss of Et from SiH₄₋ₙEtₙ, in the gas", "Ions by the loss of Et from SiHEtₙ, in the gas"], "method": {"program": "PySCF 2.15.1, with density fitting. Our own code converges most of its orbitals, by direct minimisation, moves the atoms, and does some of its sums in a faster order.", "structures": "Relaxed in ωB97X-D3(BJ) and def2-TZVP (def2-SVP on C and H past 12 atoms), with core potentials beyond Kr, and with diffuse s and p functions for an anion. Differences of its forces gave the harmonic vibrations. Hirshfeld's charges and spins rest on spherical, spin-restricted Hartree–Fock atoms in their ground configurations, with fractional fillings.", "search": "A neutral's shapes, conformers and spins were searched with the learned potential OrbMol-v2, and then with DFT. Each ion was relaxed in its likely spins, first in def2-SVP, from the neutral's structure, from forms that the potential proposed and, with up to 8 atoms, from stretched and bent ones. It's the lowest form that any start reached, even if its bonds changed. Other isomers weren't searched for, and may lie lower. For SiHEt2⁺, a low form with other bonds that the search had passed over was then tried in ωB97M-V. Whatever its spin, such a further form is given only if, with the shared terms, it's over 0.05 eV below the first in ωB97M-V, and below it in another functional too.", "energies": "Differences of single points on those structures, with all electrons and scalar relativity (X2C), in x2c-TZVPPall with diffuse s, p and d functions (on H, x2c-TZVPall with a diffuse s). Each electronic state is the lowest found in ωB97X-D3(BJ), and the other methods start from it. Open shells are unrestricted, and so is a singlet where that was found to lower it. The main method is ωB97M-V, whose VV10 term is added after convergence, and B2GP-PLYP is a double hybrid. Each species has the spin that is lowest in ωB97M-V, unless all three other functionals put another lower. PBE0, and r²SCAN more so, tend to spread a hole or an extra electron too widely, which makes such ions too stable. An anion counts only if it holds its electron, in ωB97M-V and at its own structure, since the energy of one that doesn't depends on the basis.", "CCSD(T)": "On BHandHLYP's determinant of the same state, in x2c-QZVPPall with diffuse s to f functions (on H, x2c-TZVPPall with diffuse s and p). The empty orbitals are cut to the natural ones with fillings over about 10⁻⁴, and MP2 adds the rest. The valence is correlated, with the outer core of groups 1 to 12 and the filled d shell of groups 13 and 14. It isn't extrapolated to a complete basis.", "shared_terms": "Every method's value includes the same spin–orbit shift, from two-component X2C with Boettger's screening, in a split-valence basis, with 30% exact and 70% non-collinear Slater exchange, whose spin part is scaled where a transition metal's spin would otherwise change. In tests that scaling itself lowered a state by up to 0.14 eV (2% of an ionisation energy), and which states had it isn't recorded. The shift can also miss much of a degenerate level's lowering, which matters most in small radicals of heavy metals. Adiabatic values and thresholds are for 0 K, with the same unscaled zero-point energies. Vertical ones have none. An affinity is positive where the anion lies below the neutral.", "neutrals_whose_search_was_refined_in_PBE0-D3(BJ)_in_dft": ["SiHEt3", "SiEt3", "SiHEt2", "C2H5"]}, "checks_against_measurements": ["On 58 measured vertical ionisation energies of main-group molecules (all closed-shell, and mostly halides, hydrides and organics), ωB97M-V is off by a mean of 0.14 eV (1.3%), which passes the limit of 3% that was set beforehand, as do its trends. It had no case like this one, so this counts as unchecked.", "On 34 measured adiabatic ionisation energies of main-group molecules (mostly small hydrides, halides and alkyls, and none of Ga, In, Sn or Zn), ωB97M-V is off by a mean of 0.16 eV (1.6%), which passes the limit of 3% that was set beforehand, as do its trends. It had no case like this one, so this counts as unchecked.", "On 16 measured thresholds of dissociative ionisation (of halomethanes, three hydrides and three carbonyls), ωB97M-V is off by a mean of 0.25 eV (2.1%), which passes the limit of 3% that was set beforehand, as do its trends. It had no case like this one, so this counts as unchecked.", "Vertical affinities and the other thresholds have no check of their own."], "check_of_the_search": "120 of these molecules, of up to 25 atoms, were drawn at random and calculated again from other starts, with twice the search. Of 63 main-group ones, 59 kept their ionisation energies and adiabatic affinity within 0.05 eV (about 0.5% of an ionisation energy), and in 1 a value changed by over 0.2 eV or only one search found the ion. Of 57 with a transition metal, 54 kept their ionisation energies and adiabatic affinity within 0.05 eV (about 0.5% of an ionisation energy), and in none a value changed by over 0.2 eV or only one search found the ion.", "check_in_a_second_code": "Psi4 1.11 repeated ωB97M-V's single points for 56 small molecules drawn at random, from its own first guess and with no search for the electronic state. Of 99 adiabatic ionisation energies and affinities, 88 agree within 0.02 eV (about 0.2% of an ionisation energy, or 1% of an affinity), and 9 differ by over 0.1 eV. In 8 of those Psi4's total energies are the higher, as they would be if it stopped in a higher state. The median difference is 0.3 meV. ", "ionisation": {"vertical_ionisation_energy": {"eV": {"ωB97M-V": 9.89, "PBE0-D3(BJ)": 9.56, "r²SCAN-D4": 9.3, "B2GP-PLYP-D3(BJ)": 9.83, "CCSD(T)": 10.03}, "agreement": "They agree on its sign, and span 0.73 eV (7% of ωB97M-V's).", "of_which_eV": {"spin–orbit": -0.01}}, "adiabatic_ionisation_energy": {"eV": {"ωB97M-V": 8.91, "PBE0-D3(BJ)": 8.74, "r²SCAN-D4": 8.63, "B2GP-PLYP-D3(BJ)": 8.9, "CCSD(T)": 9.04}, "agreement": "They agree on its sign, and span 0.41 eV (5% of ωB97M-V's).", "of_which_eV": {"zero-point": -0.09, "spin–orbit": 0.0}}, "the_ion's_relaxation_from_the_neutral's_structure_in_ωB97M-V_eV": -0.9, "the_orbital_that_is_emptied_in_ωB97M-V": {"percent_on": {"C 2p": 65, "Si 3p": 17, "H 1s": 14}, "rms_radius_Å": 2.2, "without_that_electron_it_is_a": "doublet"}}, "attachment": {"notes": ["At the neutral's structure, SiHEt3⁻ isn't bound in these calculations, so no vertical affinity is given.", "No form of SiHEt3⁻ was found that holds its electron and lies less than 1 eV above SiHEt3, in ωB97X-D3(BJ) and without zero-point energy."]}, "breaking": {"a_threshold_is": "The least energy that an electron has to bring, for two parts at rest in their lowest forms. An ion can appear later than that, since no barrier or rate of breaking is calculated, and attachment happens only at the molecule's resonances, which aren't calculated either. A negative threshold means that the step gives out energy. To break a bond into neutrals or an ion pair, an electron usually has to excite the molecule first, which can take several eV more than the energy given. Only the breaks that are listed were calculated, and another, such as one within a ligand or the loss of H2 or HX, may need less.", "breaks": [{"parts": [{"species": "SiEt3", "name": "triethylsilicon", "spins": {"SiEt3": "doublet", "SiEt3⁺": "singlet", "SiEt3⁻": "singlet"}, "in_ωB97M-V_eV": {"adiabatic ionisation energy": 5.84, "adiabatic electron affinity": 1.06}}, {"species": "H", "name": "hydrogen atom", "spins": {"H": "doublet", "H⁺": "singlet", "H⁻": "singlet"}, "in_ωB97M-V_eV": {"adiabatic ionisation energy": 13.45, "adiabatic electron affinity": 0.76}}], "thresholds": [{"bond dissociation energy at 0 K": "SiHEt3 → SiEt3 + H", "eV": {"ωB97M-V": 4.05, "PBE0-D3(BJ)": 3.79, "r²SCAN-D4": 3.8, "B2GP-PLYP-D3(BJ)": 3.91, "CCSD(T)": 4.0}, "agreement": "They agree on its sign, and span 0.26 eV (6% of ωB97M-V's).", "of_which_eV": {"zero-point": -0.25, "spin–orbit": 0.0}}, {"dissociative ionisation": "e⁻ + SiHEt3 → SiEt3⁺ + H + 2 e⁻", "eV": {"ωB97M-V": 9.89, "PBE0-D3(BJ)": 9.79, "r²SCAN-D4": 9.87, "B2GP-PLYP-D3(BJ)": 9.86, "CCSD(T)": 10.05}, "agreement": "They agree on its sign, and span 0.26 eV (3% of ωB97M-V's).", "of_which_eV": {"zero-point": -0.26, "spin–orbit": 0.0}, "dissociation_energy_of_SiHEt3⁺_into_these_in_ωB97M-V_eV": 0.98}, {"dissociative ionisation": "e⁻ + SiHEt3 → SiEt3 + H⁺ + 2 e⁻", "eV": {"ωB97M-V": 17.5, "PBE0-D3(BJ)": 17.42, "r²SCAN-D4": 17.41, "B2GP-PLYP-D3(BJ)": 17.48, "CCSD(T)": 17.6}, "agreement": "They agree on its sign, and span 0.19 eV (1% of ωB97M-V's).", "of_which_eV": {"zero-point": -0.25, "spin–orbit": 0.0}, "dissociation_energy_of_SiHEt3⁺_into_these_in_ωB97M-V_eV": 8.59}, {"dissociative attachment": "e⁻ + SiHEt3 → SiEt3⁻ + H", "eV": {"ωB97M-V": 2.99, "PBE0-D3(BJ)": 2.93, "r²SCAN-D4": 2.96, "B2GP-PLYP-D3(BJ)": 3.0, "CCSD(T)": 2.94}, "agreement": "They agree on its sign, and span 0.07 eV (2% of ωB97M-V's).", "of_which_eV": {"zero-point": -0.33, "spin–orbit": 0.0}}, {"dissociative attachment": "e⁻ + SiHEt3 → SiEt3 + H⁻", "eV": {"ωB97M-V": 3.29, "PBE0-D3(BJ)": 3.2, "r²SCAN-D4": 3.12, "B2GP-PLYP-D3(BJ)": 3.4, "CCSD(T)": 3.28}, "agreement": "They agree on its sign, and span 0.28 eV (9% of ωB97M-V's).", "of_which_eV": {"zero-point": -0.25, "spin–orbit": 0.0}}, {"ion pair": "e⁻ + SiHEt3 → SiEt3⁺ + H⁻ + e⁻", "eV": {"ωB97M-V": 9.13, "PBE0-D3(BJ)": 9.21, "r²SCAN-D4": 9.19, "B2GP-PLYP-D3(BJ)": 9.35, "CCSD(T)": 9.33}, "agreement": "They agree on its sign, and span 0.22 eV (2% of ωB97M-V's).", "of_which_eV": {"zero-point": -0.26, "spin–orbit": 0.0}}]}, {"parts": [{"species": "SiHEt2", "name": "diethylhydridosilicon", "spins": {"SiHEt2": "doublet", "SiHEt2⁺": "singlet", "SiHEt2⁻": "singlet"}, "in_ωB97M-V_eV": {"adiabatic ionisation energy": 6.35, "adiabatic electron affinity": 1.11}}, {"species": "C2H5", "name": "ethyl radical", "spins": {"C2H5": "doublet", "C2H5⁺": "singlet", "C2H5⁻": "singlet"}, "in_ωB97M-V_eV": {"adiabatic ionisation energy": 7.99, "adiabatic electron affinity": -0.24}}], "thresholds": [{"bond dissociation energy at 0 K": "SiHEt3 → SiHEt2 + C2H5", "eV": {"ωB97M-V": 3.77, "PBE0-D3(BJ)": 3.53, "r²SCAN-D4": 3.35, "B2GP-PLYP-D3(BJ)": 3.63, "CCSD(T)": 3.72}, "agreement": "They agree on its sign, and span 0.42 eV (11% of ωB97M-V's).", "of_which_eV": {"zero-point": -0.21, "spin–orbit": 0.0}}, {"dissociative ionisation": "e⁻ + SiHEt3 → SiHEt2⁺ + C2H5 + 2 e⁻", "eV": {"ωB97M-V": 10.12, "PBE0-D3(BJ)": 10.05, "r²SCAN-D4": 9.94, "B2GP-PLYP-D3(BJ)": 10.13, "CCSD(T)": 10.26}, "agreement": "They agree on its sign, and span 0.32 eV (3% of ωB97M-V's).", "of_which_eV": {"zero-point": -0.2, "spin–orbit": 0.0}, "dissociation_energy_of_SiHEt3⁺_into_these_in_ωB97M-V_eV": 1.21}, {"dissociative ionisation": "e⁻ + SiHEt3 → SiHEt2 + C2H5⁺ + 2 e⁻", "eV": {"ωB97M-V": 11.77, "PBE0-D3(BJ)": 11.69, "r²SCAN-D4": 11.64, "B2GP-PLYP-D3(BJ)": 11.71, "CCSD(T)": 11.81}, "agreement": "They agree on its sign, and span 0.17 eV (1% of ωB97M-V's).", "of_which_eV": {"zero-point": -0.17, "spin–orbit": 0.0}, "dissociation_energy_of_SiHEt3⁺_into_these_in_ωB97M-V_eV": 2.85}, {"dissociative attachment": "e⁻ + SiHEt3 → SiHEt2⁻ + C2H5", "eV": {"ωB97M-V": 2.66, "PBE0-D3(BJ)": 2.62, "r²SCAN-D4": 2.46, "B2GP-PLYP-D3(BJ)": 2.69, "CCSD(T)": 2.63}, "agreement": "They agree on its sign, and span 0.23 eV (9% of ωB97M-V's).", "of_which_eV": {"zero-point": -0.27, "spin–orbit": 0.0}}, {"dissociative attachment": "e⁻ + SiHEt3 → SiHEt2 + C2H5⁻", "eV": {"ωB97M-V": 4.02, "PBE0-D3(BJ)": 3.92, "r²SCAN-D4": 3.79, "B2GP-PLYP-D3(BJ)": 3.97, "CCSD(T)": 3.94}, "agreement": "They agree on its sign, and span 0.23 eV (6% of ωB97M-V's).", "of_which_eV": {"zero-point": -0.25, "spin–orbit": 0.0}}, {"ion pair": "e⁻ + SiHEt3 → SiHEt2⁺ + C2H5⁻ + e⁻", "eV": {"ωB97M-V": 10.37, "PBE0-D3(BJ)": 10.44, "r²SCAN-D4": 10.38, "B2GP-PLYP-D3(BJ)": 10.47, "CCSD(T)": 10.48}, "agreement": "They agree on its sign, and span 0.11 eV (1% of ωB97M-V's).", "of_which_eV": {"zero-point": -0.24, "spin–orbit": 0.0}}]}], "notes": ["In ωB97M-V the lowest dissociative ionisation here is e⁻ + SiHEt3 → SiEt3⁺ + H + 2 e⁻, at 9.89 eV. It's the lowest in the other methods too.", "In ωB97M-V the lowest dissociative attachment here is e⁻ + SiHEt3 → SiHEt2⁻ + C2H5, at 2.66 eV. It's the lowest in the other methods too."]}, "structures": [{"species": "SiHEt3", "spin": "singlet", "in_ωB97X-D3(BJ)": {"parts": [{"part": "Si", "count": 1, "Hirshfeld_charge_e": 0.34}, {"part": "H", "count": 1, "distances_Å": {"Si–H": 1.496}, "Hirshfeld_charge_e": -0.1}, {"part": "Et", "count": 3, "distances_Å": {"Si–C": 1.878}, "Hirshfeld_charge_e": -0.08}], "angles_degrees": {"C–Si–C": [110, 111], "C–Si–H": [108, 109]}, "zero_point_energy_eV": 5.636, "atoms_Å": "Si 0.000 0.000 0.000; H -1.109 0.363 -0.937; C -1.395 0.908 2.328; C -0.728 -0.322 1.701; H -1.850 0.680 3.306; H -0.668 1.721 2.487; H -2.191 1.307 1.679; H 0.075 -0.701 2.359; H -1.455 -1.148 1.611; C 1.521 -1.365 -2.004; C 0.848 -1.549 -0.639; H 1.973 -2.299 -2.374; H 0.798 -1.024 -2.764; H 2.322 -0.609 -1.957; H 1.588 -1.879 0.112; H 0.094 -2.355 -0.689; C 2.399 1.187 0.994; C 1.209 1.437 0.060; H 2.976 0.300 0.683; H 2.067 1.008 2.031; H 3.096 2.040 1.016; H 0.660 2.343 0.371; H 1.562 1.642 -0.965"}}, {"species": "SiHEt3⁺", "spin": "doublet", "⟨S²⟩_in_ωB97M-V": 0.75, "starts_relaxed": {"by the learned potential": 32, "by DFT": 3}, "in_ωB97X-D3(BJ)": {"parts": [{"part": "Si", "count": 1, "Hirshfeld_charge_e": 0.48, "Hirshfeld_spin": 0.19}, {"part": "H", "count": 1, "distances_Å": {"Si–H": 1.48}, "Hirshfeld_charge_e": -0.04, "Hirshfeld_spin": 0.02}, {"part": "Et", "count": 2, "distances_Å": {"Si–C": 1.844}, "Hirshfeld_charge_e": 0.08, "Hirshfeld_spin": 0.05}, {"part": "Et", "count": 1, "distances_Å": {"Si–C": 2.174}, "Hirshfeld_charge_e": 0.4, "Hirshfeld_spin": 0.69}], "angles_degrees": {"C–Si–C": [103, 119], "C–Si–H": [97, 115]}, "zero_point_energy_eV": 5.549, "atoms_Å": "Si 0.000 0.000 0.000; H -0.958 0.593 -0.960; C -1.197 1.198 2.319; C -0.585 -0.087 1.746; H -1.676 1.000 3.289; H -0.431 1.971 2.491; H -1.964 1.619 1.651; H 0.218 -0.487 2.386; H -1.353 -0.888 1.701; C 1.723 -1.101 -2.016; C 1.042 -1.367 -0.668; H 2.166 -2.024 -2.415; H 1.010 -0.725 -2.767; H 2.539 -0.367 -1.921; H 1.758 -1.696 0.103; H 0.311 -2.197 -0.766; C 2.510 1.395 0.959; C 1.382 1.678 0.044; H 3.127 0.544 0.636; H 2.198 1.279 2.008; H 3.171 2.290 0.928; H 0.609 2.393 0.366; H 1.562 1.640 -1.042"}}], "run_times": ["ωB97X-D3(BJ) relaxations of a neutral species, with its vibrations, and its single points in four functionals and with spin–orbit coupling, and its ions at that structure, its Hartree–Fock orbitals and its dipole in small fields, in PySCF, 2 runs (22 to 23 atoms): 720 to 945 s each on 8 vCPUs (AMD EPYC, Intel Xeon).", "CCSD(T) in a quadruple-zeta basis, in PySCF, 9 runs (22 to 23 atoms): 607 to 8,076 s each on 16 vCPUs (AMD EPYC, Intel Xeon).", "search over the ions' shapes, conformers and spins, with the learned potential OrbMol-v2, 4 runs (7 to 23 atoms): 40 to 116 s each on 4 vCPUs (AMD EPYC, Intel Xeon).", "ωB97X-D3(BJ) relaxations of a cation, with its vibrations, and its single points in four functionals and with spin–orbit coupling, in PySCF, 2 runs (22 to 23 atoms): 492 to 1,161 s each on 8 vCPUs (AMD EPYC).", "ωB97X-D3(BJ) relaxations of an anion, in PySCF (23 atoms): 451 s on 8 vCPUs (AMD EPYC).", "ωB97X-D3(BJ) relaxations of an anion, with its vibrations, and its single points in four functionals and with spin–orbit coupling, in PySCF (22 atoms): 564 s on 8 vCPUs (Intel Xeon).", "ωB97X-D3(BJ) relaxations of a neutral species, with its vibrations, and its single points in four functionals and with spin–orbit coupling, and its ions at that structure, its Hartree–Fock orbitals and its dipole in small fields, in PySCF, 3 runs (1 to 16 atoms): 6 to 707 s each on 4 vCPUs (AMD EPYC).", "CCSD(T) in a quadruple-zeta basis, in PySCF, 6 runs (1 to 7 atoms): 4 to 39 s each on 4 vCPUs (AMD EPYC).", "ωB97X-D3(BJ) relaxations of a cation, with its vibrations, and its single points in four functionals and with spin–orbit coupling, in PySCF, 4 runs (1 to 16 atoms): 4 to 433 s each on 4 vCPUs (AMD EPYC).", "ωB97X-D3(BJ) relaxations of an anion, with its vibrations, and its single points in four functionals and with spin–orbit coupling, in PySCF, 3 runs (1 to 16 atoms): 4 to 498 s each on 4 vCPUs (AMD EPYC, Intel Xeon).", "CCSD(T) in a quadruple-zeta basis, in PySCF, 6 runs (16 atoms): 144 to 1,233 s each on 8 vCPUs (AMD EPYC, Intel Xeon)."]}